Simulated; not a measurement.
{"series": "MoO2Br2* + B* → MoO2Br* + BBr*, on the clean faces of conductors", "what_changes": "the face", "about": "These values are gathered from the members' own records, and the series may have further members that aren't given here. A pair of members is compared in the methods that have both. The methods disagree on it if two put it in opposite orders, each by more than any stated margin, and it's otherwise too close to tell if one is within that margin. Signs are counted likewise. A percentage is null where the mean size is within the margin. Agreement between methods doesn't show that they're right.", "quantities": [{"quantity": "the reaction's energy, in eV", "methods_and_checks": ["Plane-wave PAW DFT. rev-vdW-DF2 made the structures and vibrations, from starts that learned potentials proposed, and r²SCAN+rVV10, optB88-vdW and RPBE are single points on those structures. optB88-vdW is close kin to rev-vdW-DF2, so their agreement shows little, and RPBE has no dispersion, so it binds large fragments too weakly. A star marks what is adsorbed. Each fragment is alone in its cell on a clean face, where a film that grows is crowded and rough. Energies are electronic, with no zero-point energy unless they say so. Against 9 binding energies of H, O and small molecules on Ru, Rh and Ir, derived from measurements, the mean absolute error was 0.33 eV (29% of the mean size) in rev-vdW-DF2, 0.49 (43%) in r²SCAN+rVV10, 0.33 (29%) in optB88-vdW and 0.29 (25%) in RPBE. In rev-vdW-DF2, all of them were too strong. RPBE's error is mostly that of NH₃ and two alkanes, which it binds too weakly or not at all. In rev-vdW-DF2, 7 differences between them of over 0.2 eV (0.61 on average) were 25% off, and 100% had the right sign. So rev-vdW-DF2 missed our pass mark (0.2 eV and 25%, with differences under 50% off and 85% right in sign). Trends between faces are barely tested. No measured case had a halogen, a precursor or a large ligand, or was on Mo or a compound. In all 26 whole reactions that were checked against tabulated enthalpies (of metal halides, carbonyls and RuO₄), all four methods put the way from the gaseous precursor to the film too far uphill, by a mean 1.6 to 1.9 eV a molecule (47% to 57% of the mean size). Their spread doesn't show this error, and how it's shared among the steps is unknown."], "members": [{"member": "Mo(110)", "rev-vdW-DF2": 0.69, "r²SCAN+rVV10": 0.77, "optB88-vdW": 0.65, "RPBE": 0.43}, {"member": "Mo(321)", "rev-vdW-DF2": 0.39, "r²SCAN+rVV10": 0.55, "optB88-vdW": 0.4, "RPBE": 0.37}], "agreement": {"margin": 0.05, "all methods but RPBE": {"on_each_member's_sign": {"agree": 2, "disagree": 0}, "on_each_pair's_order": {"agree": 1, "disagree": 0}}, "all methods": {"on_each_member's_sign": {"agree": 2, "disagree": 0}, "on_each_pair's_order": {"agree": 1, "disagree": 0}}, "r²SCAN+rVV10 against rev-vdW-DF2": {"on_each_member's_sign": {"agree": 2, "disagree": 0}, "on_each_pair's_order": {"agree": 1, "disagree": 0}, "mean_difference": 0.12, "mean_absolute_difference_as_percent_of_the_mean_size": 22.2, "mean_absolute_difference_in_changes_between_members_as_percent_of_their_mean_size": 26.7}, "optB88-vdW against rev-vdW-DF2": {"on_each_member's_sign": {"agree": 2, "disagree": 0}, "on_each_pair's_order": {"agree": 1, "disagree": 0}, "mean_difference": -0.015, "mean_absolute_difference_as_percent_of_the_mean_size": 4.6, "mean_absolute_difference_in_changes_between_members_as_percent_of_their_mean_size": 16.7}, "RPBE against rev-vdW-DF2": {"on_each_member's_sign": {"agree": 2, "disagree": 0}, "on_each_pair's_order": {"agree": 1, "disagree": 0}, "mean_difference": -0.14, "mean_absolute_difference_as_percent_of_the_mean_size": 25.9, "mean_absolute_difference_in_changes_between_members_as_percent_of_their_mean_size": 80.0}}}, {"quantity": "the barrier, as the rise from the reactants to the highest of them, the top and the products, in eV", "methods_and_checks": ["Plane-wave PAW DFT. rev-vdW-DF2 made the structures and vibrations, from starts that learned potentials proposed, and r²SCAN+rVV10, optB88-vdW and RPBE are single points on those structures. optB88-vdW is close kin to rev-vdW-DF2, so their agreement shows little, and RPBE has no dispersion, so it binds large fragments too weakly. A star marks what is adsorbed. Each fragment is alone in its cell on a clean face, where a film that grows is crowded and rough. Energies are electronic, with no zero-point energy unless they say so. Against 15 barriers of small molecules on Ru, Rh, Ir and NiAl, derived from measurements (three are those of functionals that match molecular beams, one of them RPBE), the mean absolute error was 0.41 eV (46% of the mean size) in rev-vdW-DF2, 0.50 (55%) in r²SCAN+rVV10, 0.35 (39%) in optB88-vdW and 0.16 (18%) in RPBE. On average rev-vdW-DF2 put the 7 from the gas 0.56 eV (77%) too low, the 5 splittings on the surface 0.29 eV (31%) too low and the 3 recombinations 0.28 eV (22%) too high. In rev-vdW-DF2, 29 differences between them of over 0.2 eV (0.87 on average) were 58% off, and 86% had the right sign. So rev-vdW-DF2 missed our pass mark (0.2 eV and 25%, with differences under 50% off and 85% right in sign). RPBE met it. Trends between faces are barely tested. No measured case had a halogen, a precursor or a large ligand, or was on Mo or a silicide. In all 26 whole reactions that were checked against tabulated enthalpies (of metal halides, carbonyls and RuO₄), all four methods put the way from the gaseous precursor to the film too far uphill, by a mean 1.6 to 1.9 eV a molecule (47% to 57% of the mean size). Their spread doesn't show this error, and how it's shared among the steps is unknown."], "members": [{"member": "Mo(110)", "rev-vdW-DF2": 1.04, "r²SCAN+rVV10": 1.1, "optB88-vdW": 1.03, "RPBE": 1.04}, {"member": "Mo(111)", "note": "On the lowest proposed path DFT couldn't converge this step's saddle, so the barrier is only an estimate, which may be too high or too low.", "rev-vdW-DF2": 0.9, "r²SCAN+rVV10": 1.06, "optB88-vdW": 0.88, "RPBE": 0.86}, {"member": "Mo(321)", "note": "On a rigid slab the saddle has no imaginary mode, so its lowest one is left out of the rates. ", "rev-vdW-DF2": 1.43, "r²SCAN+rVV10": 1.61, "optB88-vdW": 1.43, "RPBE": 1.39}], "agreement": {"margin": 0.05, "all methods but RPBE": {"on_each_member's_sign": {"agree": 3, "disagree": 0}, "on_each_pair's_order": {"agree": 2, "disagree": 0, "too_close_to_tell": 1}}, "all methods": {"on_each_member's_sign": {"agree": 3, "disagree": 0}, "on_each_pair's_order": {"agree": 2, "disagree": 0, "too_close_to_tell": 1}}, "r²SCAN+rVV10 against rev-vdW-DF2": {"on_each_member's_sign": {"agree": 3, "disagree": 0}, "on_each_pair's_order": {"agree": 2, "disagree": 0, "too_close_to_tell": 1}, "mean_difference": 0.133, "mean_absolute_difference_as_percent_of_the_mean_size": 11.9, "mean_absolute_difference_in_changes_between_members_as_percent_of_their_mean_size": 22.6}, "optB88-vdW against rev-vdW-DF2": {"on_each_member's_sign": {"agree": 3, "disagree": 0}, "on_each_pair's_order": {"agree": 3, "disagree": 0}, "mean_difference": -0.01, "mean_absolute_difference_as_percent_of_the_mean_size": 0.9, "mean_absolute_difference_in_changes_between_members_as_percent_of_their_mean_size": 3.8}, "RPBE against rev-vdW-DF2": {"on_each_member's_sign": {"agree": 3, "disagree": 0}, "on_each_pair's_order": {"agree": 3, "disagree": 0}, "mean_difference": -0.0267, "mean_absolute_difference_as_percent_of_the_mean_size": 2.4, "mean_absolute_difference_in_changes_between_members_as_percent_of_their_mean_size": 7.5}}}]}